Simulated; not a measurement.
{"formula": "Ba2CaCuMn2F14", "space_group": "C2/c", "property": "magnetic ground state among collinear orders", "method": {"name": "r²SCAN+U (U = 1.7 eV on Mn)", "program": "dft", "known_error": "On oxides and halides with a U in our tests, it told rightly whether a magnet has a net moment or is an antiferromagnet in 158 of 184, missed measured ordered moments by 0.3 μB on average, and gave an order to 10 of 11 that really have none. Its competing phases and elements may have used any of our builds. Put on one zero, their energies agreed within 0.13 meV per atom in nine of ten, but about one magnetic run in fifty ended in another state."}, "notes": ["The moments are spins alone, and a site's is that within a sphere whose radius is about 0.4 of its atom's shortest bond.", "A label such as F2 counts that element's sites, in the structure's order."], "caution": "Some of these results are doubtful; see the notes after them.", "values": {"magnetic_order": "ferrimagnetic", "kind_of_order_is_decided_in_this_method": false, "net_moment_μB_per_formula_unit": 7.0, "magnetisation_T": 0.3, "site_moments_μB": {"Cu": -0.76, "Mn": 3.25, "F2": -0.06, "F6": 0.05}, "list_of_orders": [{"order": "the ground state's order (spins opposed in all of the Cu–Mn pairs at 3.63 Å, none of the Mn–Mn pairs at 4.89 Å and all of the Cu–Mn pairs at 5.38 Å)", "energy_meV_per_magnetic_atom": -15.5}, {"order": "spins opposed in all of the Cu–Mn pairs at 3.63 Å, all of the Mn–Mn pairs at 4.89 Å and all of the Cu–Mn pairs at 5.38 Å", "energy_meV_per_magnetic_atom": -15.4}, {"order": "spins opposed in all of the Cu–Mn pairs at 3.63 Å, none of the Mn–Mn pairs at 4.89 Å and none of the Cu–Mn pairs at 5.38 Å", "energy_meV_per_magnetic_atom": -15.3}, {"order": "parallel spins", "energy_meV_per_magnetic_atom": 0}]}, "structure": {"cell": {"a": 13.675, "b": 5.396, "c": 14.865, "beta": 93.56}, "sites": [["Ba", "8f", 0.1883, 0.441, 0.1252], ["Ca", "4e", 0, 0.926, 0.25], ["Cu", "4a", 0, 0, 0], ["Mn", "8f", 0.122, 0.4813, 0.3776], ["F", "8f", 0.0047, 0.4263, 0.6566], ["F", "8f", 0.0532, 0.0694, 0.1179], ["F", "8f", 0.0825, 0.2857, 0.49], ["F", "8f", 0.1212, 0.2192, 0.2939], ["F", "8f", 0.1377, 0.2382, 0.9537], ["F", "8f", 0.1609, 0.2765, 0.7724], ["F", "8f", 0.2493, 0.0849, 0.5922]], "relaxed_in": "r²SCAN+U (U = 1.7 eV on Mn)", "starting_structure": "a calculated one from the Materials Project"}, "ground_state": {"method": "r²SCAN+U", "program": "dft", "energy_above_hull_meV_per_atom": 0}, "notes_on_the_results": {"notes": ["By their coarse meshes of k-points, the list's energies can be several meV off.", "The magnetic order is undecided, since the lowest states are too close to rank with confidence. One of them has opposed spins and no net moment, and the values are for another. Spins are opposed in all of the Cu–Mn pairs at 3.64 Å and in all at 3.78 Å.", "This is the lowest state found from 20 collinear starts. The list's distances and energies, per Cu or Mn atom, are from rougher runs with fewer k-points, on the structure relaxed from parallel spins. With the two compared states relaxed and with the full k-points, this state lies 16.4 meV per Cu or Mn atom below parallel spins. The list leaves out further states, from −15.3 up.", "The electrons with a U may settle in several states, and this is the lowest that a search found in this cell.", "The crystal has moments on Cu, which has no U, and in our tests on such compounds the gap in r²SCAN+U was typically a third of HSE06's."]}}